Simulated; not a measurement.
{"formula": "SrSnO3", "space_group": "Cmcm", "property": "point defect", "of": {"defect": "Ni on Sn's site"}, "method": {"name": "r²SCAN supercell at one k-point, searched from several starting structures in PBEsol, relaxed in VASP, given its energies by single points in our DFT code, corrected for its size, and set against HSE06's band edges", "program": "VASP 6.6.1 for the supercells' structures, with our DFT code for their energies, our DFT code for the band edges and the permittivity, and pydefect 0.10.1 for the correction", "known_error": "Twenty-nine levels of Ti to Cu, nearly all in tetrahedral semiconductors, were 0.2 eV from measured ones on average, but both in gaps of over 3.5 eV were 0.8 too high; formation energies were 0.5 eV off for Schottky and Frenkel pairs, nearly all in halides, and a like calculation of neutral oxygen vacancies was 0.8 eV off. All those tests but the oxygen vacancies' had VASP's energies for the supercells, and not our DFT code's. The cells weren't relaxed again in our DFT code, which would usually change the energies only slightly. A capture's relaxation and emission peak are more sensitive to that."}, "notes": ["Charges from +4 to −4 were calculated, in a supercell of 50 atoms whose images lie 9.5 Å apart. There, at one mean-value k-point, away from Γ, VASP relaxed 45 defect structures with PBEsol, and then, with r²SCAN, the best at each charge that the defect held. A relaxation stops, often at its first step in the second functional, once it is predicted to gain under 4 meV more in the first or 8 meV in the second, and that gain is counted. One that runs out of steps may have up to 50 meV left. The size correction (after Kumagai and Oba) uses a static permittivity of 11.0 to 13.3 by axis.", "The remaining notes are on the crystal's structure and ground state.", "The gap in r²SCAN is typically 20 to 30% too narrow, by our tests."], "caution": "Some of these results are doubtful; see the notes after them.", "structure": {"cell": {"a": 3.187, "b": 10.78, "c": 7.706}, "sites": [["Sr", "4c", 0, 0.2562, 0.25], ["Sn", "4a", 0, 0, 0], ["O", "4c", 0, 0.9337, 0.25], ["O", "8f", 0, 0.3748, 0.5489]], "relaxed_in": "r²SCAN", "starting_structure": "a calculated one from the Alexandria database"}, "values": {"host_band_gap_eV": 4.13, "stable_charges": [1, 0, -1, -2], "further_charges_may_be_stable": true, "transition_levels": [{"charges": "+1/0", "above_valence_band_eV": 1.02, "below_conduction_band_eV": 3.1}, {"charges": "0/-1", "above_valence_band_eV": 2.22, "below_conduction_band_eV": 1.91}, {"charges": "-1/-2", "above_valence_band_eV": 2.7, "below_conduction_band_eV": 1.43}], "formation_energy_with_fermi_level_at_valence_band_top_eV": {"+1": 0.73, "0": 1.75, "-1": 3.97, "-2": 6.67}, "formation_energy_with_fermi_level_in_mid_gap_eV": 1.75, "growth_for_these_energies": {"favours_the_defect": "most", "chemical_potentials_from_elements_at_0_K_eV": {"Ni": -1.24, "Sn": -3.55}, "in_equilibrium_with": ["the phases into which the crystal would decompose, in its place", "O₂ gas at 1000 K and 1 bar", "solid Sr₃Sn₂O₇ from the Materials Project", "solid Sr₂Sn₃O₈ (structure by analogy)", "solid NiO from the Materials Project"]}, "unpaired_electrons": {"+1": 1, "0": 0, "-1": 1, "-2": 2}, "capture_of_a_carrier": {"charge_before": -1, "captures": "hole", "zero_phonon_line_eV": 2.22, "relaxation_energy_eV": 0.89, "mean_phonon_energy_meV": 44, "huang_rhys_factor": 20.3, "classical_barrier_to_nonradiative_capture_eV": 0.5, "emission_peak_if_radiative_eV": 1.34, "emission_width_at_300_K_eV": 0.56}}, "ground_state": {"method": "r²SCAN", "program": "our DFT code", "energy_above_hull_meV_per_atom": 68, "magnetic_order": "none"}, "notes_on_the_results": {"notes": ["Aligned by the mean electrostatic potential, HSE06's valence-band top lies 0.84 eV below r²SCAN's, and its conduction-band bottom 0.14 eV above r²SCAN's, whose gap is 3.15 eV with the supercell's settings. These values leave out spin–orbit coupling, which hardly changes the ground state's gap. Unless it is said below, a deep level stays put while those edges move, so its depth changes by that edge's shift.", "The formation energies and levels are from single points in our DFT code with r²SCAN, at the same k-point, on the structures that VASP relaxed: the perfect cell's and the defect's at charges of +4, +3, +2, +1, 0, −1, −2 and −4. The elements' energies are our DFT code's too, as the chemical potentials are. The structures, the spins, the orbitals that decide which states count and the relaxation that follows a capture are VASP's. So are r²SCAN's own gap and band edges above, and the energy by which the perfect crystal traps a carrier, which therefore compares only roughly with the energies here. Any other structure's energy is VASP's, plus the two codes' difference at the nearest of those charges.", "At a charge of −2, with two unpaired electrons and 84% of the atoms' spin on one Ni, it has 6 O at 2.06 to 2.21 Å, where Sn had 6 O at 2.05 to 2.12 Å. At a charge of −1, with one unpaired electron and 76% of the atoms' spin on one Ni, it has 6 O at 1.92 to 2.20 Å, where Sn had 6 O at 2.05 to 2.12 Å. At a charge of 0, it has 6 O at 1.93 to 1.97 Å, where Sn had 6 O at 2.05 to 2.12 Å. At a charge of +1, with one unpaired electron and 82% of the atoms' spin on two O and one Ni, it has 6 O at 1.86 to 1.97 Å, where Sn had 6 O at 2.05 to 2.12 Å. At a charge of +2, with two unpaired electrons and 67% of the atoms' spin on two O, it has 6 O at 1.85 to 1.96 Å, where Sn had 6 O at 2.05 to 2.12 Å.", "These energies put the crystal 29 meV per atom above its competing phases of other formulas, which is within the functional's error, so it is taken as level with them, which narrows the chemical potentials' range or fixes them.", "At a charge of −1 the defect can capture a hole from the valence-band top, which frees 2.22 eV. The atoms then move, by 1.8 amu^½ Å in mass-weighted distance, and give 0.89 eV to phonons, so the emission peaks at 1.34 eV. Of that relaxation, 0.34 eV is the correction for the cell's size, mostly for the ions' polarisation beyond it. The motion and its forces are only those within the cell. By the forces that set off that motion, the phonons' mean energy is 44 meV, and so the Huang–Rhys factor is 20. That makes the band 0.46 eV wide at half its height in the cold, and 0.56 eV at 300 K. The two states' parabolas cross 0.50 eV up, which is the classical barrier to capture without light. Any error in HSE06's gap passes into these energies. Stiff modes rule the phonons' mean energy, so the Huang–Rhys factor is a lower bound. This isn't the light of a transition within Ni's own d or f shells, which wasn't calculated. The hole is taken from its band's edge, though by this method it first traps itself in this crystal, by 0.78 eV, which would lower the zero-phonon line by as much. In our tests in GaN, this method's emission peaks were 0.15 to 0.9 eV too low.", "Where Ni has a partly filled d or f shell, its levels are less sure, since r²SCAN misplaces such a shell. The spin isn't settled, since with no unpaired electrons the charge of +2 lies only about 0.09 eV higher than with two.", "At a charge of +2, but for the move of the valence-band top to HSE06's, holes are bound hardly more deeply than in the perfect crystal, if at all, and may lie on the host. So that charge isn't counted. Whether a charge more positive than +1 is stable isn't known, since that turns on an energy that this method can't give.", "These numbers aren't settled, and are only for information. With the Fermi level at the valence-band top, the formation energy came out at 1.61 eV at a charge of +4, −0.11 eV at +3 and 0.14 eV at +2. Counted from the valence-band top, the runs put the level (+3/+2) at 0.25 eV and the level (+2/+1) at 0.59 eV.", "With the Fermi level at the valence-band top, the formation energy is 18.82 eV at a charge of −4. By these runs that charge is never stable, and in a larger cell the defect may not keep it.", "O₂ is taken as no richer than at 1000 K and 1 bar, and all else is at 0 K. With the Fermi level less than 0.79 eV below the conduction-band bottom its energy is below zero, so it would form until it had pushed the Fermi level back.", "Only the nearest neighbours are listed, so longer bonds may be left out. HSE06 often makes so wide a gap too narrow, by a few tenths of an eV or, in the widest, by over 2 eV, so levels may lie further from one edge or both than is given, and one just inside the true gap may be missed. The edges' error also passes into the formation energies of charged states, and of those with a shallow or localised carrier.", "The remaining notes are on the crystal's structure and ground state.", "The crystal lies 68 meV per atom above another structure of this formula, a measured one (COD 9014162) in space group Pnma."]}, "run_times": {"this_property": ["Our DFT code, r²SCAN single point (10 atoms, 80 k-points): 4 s on 4 vCPUs (AMD EPYC).", "Our DFT code, HSE06 single point with band energies (10 atoms, 48 k-points, bands at 1 k-point): 31 s on 16 vCPUs (Intel Xeon).", "Our DFT code, r²SCAN single point with band energies (10 atoms, 144 k-points, bands at 4 k-points): 9 s on 4 vCPUs (Intel Xeon).", "Our DFT code, r²SCAN DFPT Γ-point phonons, permittivity and Born charges with their ground state (10 atoms, 80 k-points, further k-points of its own for the field's response): 31 s on 16 vCPUs (Intel Xeon).", "pydefect, finite-size charge corrections, 58 runs: 1 to 3 s each on 4 vCPUs, summing to 1.8 min.", "Our DFT code, r²SCAN single point, 9 runs (50 atoms, 1 k-point): from 20 s to 1.8 min (spin-polarised, charged cell) on 4 vCPUs (Intel Xeon), summing to 8.1 min.", "Its runs, timed or not, include those on the perfect crystal, and any on an element, but not those behind its hull of competing phases."]}}